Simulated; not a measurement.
{"formula": "Cs3PrAc2Te6", "space_group": "C2/m", "property": "effective masses", "method": {"name": "r²SCAN+rVV10 without spin–orbit coupling or phonons, as the bare bands' conductivity masses, averaged over each edge's carriers at 300 K", "program": "Our DFT code and BoltzTraP2 26.3.1", "known_error": "We have no test with 4f electrons in the core, and in our tests against HSE06 with spin–orbit coupling, r²SCAN's mean masses were 8% off for the electrons of 12 semiconductors and 13% off for the holes of nine, which were mostly too light."}, "notes": ["A carrier's mass is the harmonic mean over directions.", "The distance to the next band is the least at one k-point, among the states within 0.1 eV of the edge.", "Spin–orbit coupling on its heavy atoms can change the masses markedly.", "Real 4f levels, which are left out, can lie within the gap, and then take the place of a band edge.", "Coordinates of k are in the reciprocal axes of the conventional cell.", "The remaining notes are on the crystal's structure and ground state.", "Pr is calculated as trivalent, with its 4f electrons held in the core, so their moment and levels are left out. Its PAW file is pslibrary's, regenerated with an added f projector that was set by agreement with VASP.", "The gap in r²SCAN+rVV10 is typically 20 to 30% too narrow, by our tests.", "With spin–orbit coupling a gap in r²SCAN+rVV10 is usually too narrow, so it needn't be nearer the real one than the gap without.", "The ground state's values with spin–orbit coupling are our DFT code's without it, plus the changes that VASP finds in r²SCAN, since our DFT code can't add it with our PAW files that hold 4f electrons in the core."], "caution": "The crystal's structure or ground state is in some doubt; see the notes after the results.", "values": {"electron_mass_mₑ": 0.5, "electron_masses_by_direction_mₑ": {"along b": 0.45, "at 3° from a": 0.46, "at 3° from the normal to the ab plane": 0.63}, "electron_density_of_states_mass_mₑ": 1.2, "effective_density_of_conduction_states_at_300_K_per_cm3": 3.3e+19, "conduction_bottom_at": "zone-boundary point k = (0, 1, 0)", "distance_to_the_next_conduction_band_eV": 0.26, "hole_mass_mₑ": 0.83, "hole_masses_by_direction_mₑ": {"along a": 0.62, "along b": 0.62, "normal to the ab plane": 2.7}, "hole_density_of_states_mass_mₑ": 1.4, "effective_density_of_valence_states_at_300_K_per_cm3": 4.4e+19, "valence_top_at": "Γ", "distance_to_the_next_valence_band_eV": 0.0}, "structure": {"cell": {"a": 8.312, "b": 14.396, "c": 9.306, "beta": 107.33}, "sites": [["Cs", "2a", 0, 0, 0], ["Cs", "4g", 0, 0.3308, 0], ["Pr", "2d", 0, 0.5, 0.5], ["Ac", "4h", 0, 0.1664, 0.5], ["Te", "4i", 0.2442, 0, 0.7034], ["Te", "8j", 0.2293, 0.3381, 0.7022]], "relaxed_in": "r²SCAN+rVV10", "starting_structure": "a calculated one from the Alexandria database"}, "ground_state": {"method": "r²SCAN+rVV10", "program": "our DFT code", "energy_above_hull_meV_per_atom": 3, "magnetic_order_without_4f_moments": "none"}, "notes_on_the_results": {"notes": ["Two bands meet at the valence top, to within 5 meV.", "The remaining notes are on the crystal's structure and ground state.", "The ground state's band edges weren't searched for again with spin–orbit coupling, so its gap with that may be too wide."]}, "run_times": {"this_property": ["Our DFT code, r²SCAN+rVV10 single point with band energies, 6 runs (12 atoms, 3×3×3 k-mesh): from 25 s (bands at 33 k-points) to 2.4 min (bands at 320 k-points) on 16 vCPUs (Intel Xeon), summing to 8.7 min.", "BoltzTraP2, band interpolation and Boltzmann transport (12 atoms, 9 bands, 741 irreducible k-points): 22 s on 4 vCPUs (AMD EPYC).", "Together these used 2.3 vCPU-hours."]}}